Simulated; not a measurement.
{"formula": "CeNiPaS4", "space_group": "P-1", "property": "magnetic ground state among collinear orders", "method": {"name": "r²SCAN", "program": "dft", "known_error": "On compounds of Ce, Yb and the actinides in our tests, it told rightly whether a magnet has a net moment or is an antiferromagnet in 29 of 41, and gave moments to 30 of 43 that have no magnetic order. Its competing phases and elements may have used any of our builds. Put on one zero, their energies agreed within 0.13 meV per atom in nine of ten, but about one magnetic run in fifty ended in another state."}, "notes": ["The moments are spins alone, and a site's is that within a sphere whose radius is about 0.4 of its atom's shortest bond.", "The values with spin–orbit coupling rest on a further run, with no atom moved and the spins started along c. All the others leave it out. A small change in Ce's spin doesn't show that the coupling matters little.", "Few compounds of Pa have been made, so a missing competing phase is likelier than usual.", "r²SCAN leaves the 4f electron of trivalent Ce at the Fermi level, which can make an insulator a metal. A partly filled 4f shell has several states in r²SCAN, and a calculation can end in one that is up to 0.1 eV per atom above the lowest.", "The ground state's two gaps alone don't show whether spin–orbit coupling has inverted the bands.", "Beside the open 4f shell of trivalent Ce, Eu or Yb, the gap in r²SCAN usually opens at the 4f levels, and was 4 to 8 times too narrow in our tests on five oxides.", "The moment on Ce is the spin alone, without the orbital moment, which opposes the spin and is usually larger."], "caution": "Some of these results are doubtful; see the notes after them.", "structure": {"cell": {"a": 6.317, "b": 6.513, "c": 7.678, "alpha": 90.68, "beta": 106.82, "gamma": 99}, "sites": [["Ce", "2i", 0.2293, 0.2912, 0.0535], ["Ni", "2i", 0.2419, 0.7274, 0.3251], ["Pa", "2i", 0.2273, 0.3048, 0.555], ["S", "2i", 0.0318, 0.9819, 0.276], ["S", "2i", 0.0339, 0.5352, 0.7494], ["S", "2i", 0.4531, 0.7145, 0.606], ["S", "2i", 0.4559, 0.7308, 0.1375]], "relaxed_in": "r²SCAN", "starting_structure": "a calculated one from the Alexandria database"}, "values": {"magnetic_order": "ferromagnetic", "kind_of_order_is_decided_in_this_method": false, "net_moment_μB_per_formula_unit": 1.0, "magnetisation_T": 0.078, "site_moments_μB": {"Ce": 0.94, "Ni": -0.08, "Pa": 0.09}, "with_spin_orbit": {"sizes_of_spin_moments_μB": {"Ce": 0.92}, "net_spin_moment_μB_per_formula_unit": 0.98}, "without_it_on_the_same_k_points": {"sizes_of_spin_moments_μB": {"Ce": 0.94}, "net_spin_moment_μB_per_formula_unit": 1.0}}, "ground_state": {"method": "r²SCAN", "program": "dft", "energy_above_hull_meV_per_atom": 47}, "notes_on_the_results": {"notes": ["By their coarse meshes of k-points, the list's energies can be several meV off.", "The runs in the list of orders had another structure, spin state or filling of the orbitals than the ground state, so their energies don't measure the coupling of its spins.", "The crystal's relaxation began in space group P2_1/m with 14 atoms in the primitive cell, and didn't keep that symmetry.", "The magnetic order is undecided, since the lowest states are too close to rank with confidence. One of them has opposed spins and no net moment, and the values are for another.", "This is the lowest state found from 24 collinear starts. The list's distances and energies, per Ce, are from rougher runs with fewer k-points, on one structure from earlier in the search, far from the final one. With the two compared states relaxed and with the full k-points, the best other state (spins opposed in half of the Ce–Ce pairs at 4.28 Å, all at 6.32 Å and half at 7.47 Å) lies 1.3 meV per Ce higher. The list leaves out further states, from +5.8 up.", "Parallel spins gain 125 meV per Ce by a distortion that changes the crystal's symmetry, to which an opposed order led, and the comparison allows for that. Much of that gain may come from another filling of the f orbitals, and not from the atoms' moves."]}}